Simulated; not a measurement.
{"formula": "CaTe3O8", "space_group": "C2/c", "property": "point defect", "of": {"defect": "C on O's site", "site": ["O", "8f", 0.0989, 0.2415, 0.118]}, "method": {"name": "HSE06 supercell at one k-point, with the atoms held where r²SCAN left them after a search in PBEsol, and corrected for its size", "program": "VASP 6.6.1, with our DFT code for the band gap and the permittivities, and pydefect 0.10.1 for the correction", "known_error": "Only two deep acceptors' levels were checked, which were 0.06 and 0.13 eV deeper than measured."}, "notes": ["Only the nearest neighbours are listed, so longer bonds may be left out.", "The remaining notes are on the crystal's structure and ground state.", "The gap in r²SCAN is typically 20 to 30% too narrow, by our tests."], "caution": "Some of these results are doubtful; see the notes after them.", "values": {"host_band_gap_eV": 3.7, "stable_charges": null, "transition_levels": [{"charges": "+4/+2", "above_valence_band_eV": 1.08, "below_conduction_band_eV": 2.61}, {"charges": "+2/+1", "above_valence_band_eV": 2.32, "below_conduction_band_eV": 1.38}, {"charges": "+1/-2", "above_valence_band_eV": null, "below_conduction_band_eV": null}]}, "structure": {"cell": {"a": 12.58, "b": 5.693, "c": 10.031, "beta": 115.74}, "sites": [["Ca", "4e", 0, 0.4382, 0.25], ["Te", "4a", 0, 0, 0], ["Te", "8f", 0.2161, 0.0881, 0.858], ["O", "8f", 0.0804, 0.2181, 0.6619], ["O", "8f", 0.0989, 0.2415, 0.118], ["O", "8f", 0.1047, 0.0917, 0.4078], ["O", "8f", 0.1842, 0.3954, 0.9104]], "relaxed_in": "r²SCAN", "starting_structure": "a measured one from the Crystallography Open Database"}, "ground_state": {"method": "r²SCAN", "program": "our DFT code", "energy_above_hull_meV_per_atom": 0, "magnetic_order": "none"}, "notes_on_the_results": {"notes": ["Charges from +4 to −2 were calculated, in a supercell of 72 atoms whose images lie 10.0 Å apart. There, at one mean-value k-point, away from Γ, VASP relaxed 23 defect structures with PBEsol, and then, with r²SCAN, the best at each charge that the defect held. A relaxation stops, often at its first step in the second functional, once it is predicted to gain under 4 meV more in the first or 8 meV in the second, and that gain is counted. One that runs out of steps may have up to 50 meV left. The size correction (after Kumagai and Oba) uses a static permittivity of 12 to 32 by axis. Of three sites it is on the one that is lowest at a charge of −2, by 0.39 and 0.82 eV in PBEsol. Its other charges were started only there, and on another site its levels may differ. Of the four sites that O has, only three were calculated.", "VASP then ran HSE06 on seven of the defect's structures and on the perfect cell, with the atoms held. Those are the states that were stable in r²SCAN or might become so, and the hybrid hasn't tested any other charge. The valence-band top is the perfect cell's highest level, moved by r²SCAN's step from its k-point to the true top, and the gap of 3.7 eV is HSE06's by our DFT code. These values leave out spin–orbit coupling, which narrows the ground state's gap by 0.04 eV.", "The study in r²SCAN has these doubts. The closed shell at a charge of 0 came out unstable beside a stable open one, from whose structure it wasn't started. So a lower form or spin of it may have been missed, and its energy and levels aren't settled. The hybrid ran only on its structures, so a level beside a charge of 0 isn't settled here either.", "As the Fermi level rises through the gap, the defect's charge seems to go from +4 to +2, then +1, then −2. (+4/+2) lies 1.08 eV above the valence-band top and 2.61 eV below the conduction-band bottom. It takes more than one electron at once (negative U), and there the charge +3 lies 0.11 eV higher. (+2/+1) lies 2.32 eV above the valence-band top and 1.38 eV below the conduction-band bottom. (+1/−2) isn't settled: at a charge of 0, a further electron may well be held like the one before it, but this method can't show by how much. Whatever that state's energy, the charges +1 and −1 cross 2.66 eV above the valence-band top and 1.04 eV below the conduction-band bottom, so the donor level is at least that deep. The charge of −2 may not be stable at all, since the state at a charge of 0 may lie lower.", "Counting from the valence-band top, the study from r²SCAN's energies, in the same gap, has (+4/+2) at 1.09 eV; (+2/+1) at 2.29 eV; (+1/−2) at 2.37 eV. Not all of that study's levels are settled.", "At a charge of −2, it has 3 Te at 2.06 to 2.23 Å, where O had 1 Te at 1.89 Å, and lies 0.4 Å off the site. At a charge of +1, with one unpaired electron and 82% of the atoms' spin on one Te and four O, it has 1 O at 1.16 Å, where O had 1 Te at 1.89 Å (of which 1 Te is now 2.63 Å away), and lies 1.5 Å off the site, and one O atom has moved 1.6 Å towards the defect's site. At a charge of +2, it has 1 O at 1.17 Å, where O had 1 Te at 1.89 Å (of which 1 Te is now 2.61 Å away), and lies 1.5 Å off the site, and one O atom has moved 1.5 Å off its site. At a charge of +4, it has 1 O at 1.16 Å, where O had 1 Te at 1.89 Å (of which 1 Te is now 2.54 Å away), and lies 1.2 Å off the site, and one O atom has moved 1.4 Å off its site.", "At a charge of +3, HSE06 leaves a force of 2.1 eV/Å, net of any in the perfect cell, on an atom of a localised state that misses being stable by 0.11 eV, so that state might gain up to some tenths of an eV by relaxing.", "These further numbers aren't settled. By HSE06's own states, at +4, +3, +2, +1, 0, −1 and −2, (+1/−2) lies 1.20 eV below the conduction-band bottom, and (+1/0) lies 0.16 eV inside the conduction band.", "HSE06 often makes so wide a gap too narrow, by a few tenths of an eV or, in the widest, by over 2 eV, so levels may lie further from one edge or both than is given, and one just inside the true gap may be missed.", "The remaining notes are on the crystal's structure and ground state.", "An estimate puts this formula's other structure higher. It rests on a stored DFT result in our DFT code's r²SCAN+rVV10, shifted by a fit to the scale of our DFT code's r²SCAN. Only the shift depends on a structure that a learned potential relaxed."]}, "run_times": {"this_property": ["Our DFT code, r²SCAN single point (24 atoms, 30 k-points): 16 s on 4 vCPUs (Intel Xeon).", "Our DFT code, HSE06 single point with band energies (24 atoms, 30 k-points, bands at 7 k-points): 4.0 min on 16 vCPUs (AMD EPYC).", "Our DFT code, r²SCAN single point with band energies (24 atoms, 60 k-points, bands at 4 k-points): 22 s on 4 vCPUs (AMD EPYC).", "Our DFT code, r²SCAN DFPT Γ-point phonons, permittivity and Born charges with their ground state (24 atoms, 30 k-points, further k-points of its own for the field's response): 2.4 min on 4 vCPUs (Intel Xeon 6975P-C).", "pydefect, finite-size charge corrections, 32 runs: 2 to 5 s each on 4 vCPUs (AMD EPYC), summing to 98 s.", "Its runs, timed or not, include those on the perfect crystal, and the semilocal search for the defect's structures."]}}